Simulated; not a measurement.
{"formula": "CeRu2Al10", "space_group": "Cmcm", "property": "Mössbauer parameters", "of": {"nucleus": "99Ru"}, "method": {"name": "r²SCAN", "program": "dft", "known_error": "In our tests its isomer shifts missed 11 measured ones by 0.06 mm/s on average, of a range of 1.9."}, "notes": ["The parameters are for atoms at rest. Velocities are for the γ ray of 89.4 keV. The coupling is eQVzz, for the excited level's tabulated quadrupole moment Q of +231 mb (Stone, IAEA, INDC(NDS)-0833, 2021).", "The hyperfine field rests on the calculated magnetic order, leaves out its orbital and dipolar parts, which can be as large, and isn't given as a value. In our tests on two oxides, with parallel spins, it was 0.9 and 2.9 times the measured one.", "The isomer shift is against Ru metal, from the density at the nucleus by a straight line that is fitted to the measured shifts of 11 sites. Four of those are complex ions, which we calculated in salts of our own choice. We haven't compared this nucleus's calculated couplings with measured ones.", "Spin–orbit coupling is left out, which can move the gradients at and beside Ce. In our tests it moved some heavy elements' by next to nothing, and Bi's in Bi₂Se₃ by over half.", "The gradients are those of the magnetic state, whose order, uneven filling of the orbitals or slight distortion can give a site a gradient or an asymmetry that the structure's symmetry forbids.", "A range runs over a site's atoms, which the magnetic state makes differ.", "The remaining notes are on the crystal's structure and ground state.", "r²SCAN leaves the 4f electron of trivalent Ce at the Fermi level, which can make an insulator a metal. A partly filled 4f shell has several states in r²SCAN, and a calculation can end in one that is up to 0.1 eV per atom above the lowest.", "r²SCAN can give a metal moments that are too large, or that the real one lacks, and can choose the wrong order."], "values": {"sites": {"Ru": {"isomer_shift_mm_per_s": -0.33, "quadrupole_coupling_mm_per_s": 0.18, "Vzz_1e21_V_per_m2": {"from": 2.28, "to": 2.36}, "asymmetry": {"from": 0.49, "to": 0.54}, "contact_hyperfine_field_T": null}}}, "structure": {"cell": {"a": 9.054, "b": 10.264, "c": 9.118}, "sites": [["Ce", "4c", 0, 0.1228, 0.25], ["Ru", "8d", 0.25, 0.25, 0], ["Al", "8e", 0.2276, 0, 0], ["Al", "8f", 0, 0.1611, 0.601], ["Al", "8f", 0, 0.3776, 0.0517], ["Al", "8g", 0.1488, 0.6299, 0.25], ["Al", "8g", 0.2276, 0.3647, 0.25]], "relaxed_in": "r²SCAN", "starting_structure": "a measured one from the Crystallography Open Database"}, "ground_state": {"method": "r²SCAN", "program": "dft", "energy_above_hull_meV_per_atom": 0, "magnetic_order": "antiferromagnetic"}, "notes_on_the_results": {"notes": ["At Ru the calculation gives a contact hyperfine field of size 0.0 to 1.1 T.", "By Löwdin's projections, Ru's d orbitals hold 7.66 electrons, and dxy + dx²−y² − (dxz + dyz)/2 − dz² is +0.01, with z along the axis of Vzz. These counts move charge from anions to cations, so they compare only between sites with like neighbours, and to about 0.03 electron. A positive imbalance makes Vzz more positive, but uneven p orbitals, which aren't counted, often outweigh it."]}, "run_times": {"this_property": ["r²SCAN single point with electric field gradients (52 atoms, 135 k-points, spin-polarised): 13 min on 16 vCPUs (AMD EPYC).", "r²SCAN single point with electric field gradients (52 atoms, 72 k-points, spin-polarised): 8.7 min on 32 vCPUs (AMD EPYC).", "r²SCAN single point, with its SCF unconverged (52 atoms, 128 k-points, spin-polarised): 15 min on 16 vCPUs (AMD EPYC).", "r²SCAN single point (52 atoms, 128 k-points, spin-polarised): 19 min on 32 vCPUs (AMD EPYC).", "Together these used 22 vCPU-hours."]}}